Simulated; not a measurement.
{"formula": "KH2SCl", "space_group": "Pmma", "property": "effective masses", "method": {"name": "r²SCAN+rVV10 without spin–orbit coupling or phonons, as the bare bands' conductivity masses, averaged over each edge's carriers at 300 K", "program": "The DFT code and BoltzTraP2 26.3.1", "known_error": "In our tests against HSE06 with spin–orbit coupling, r²SCAN's mean masses were 8% off for the electrons of 12 semiconductors and 13% off for the holes of nine, which were mostly too light."}, "notes": ["The layers lie in the ab plane.", "A carrier's mass is the harmonic mean over directions.", "The distance to the next band is the least at one k-point, among the states within 0.1 eV of the edge.", "Coordinates of k are in the reciprocal axes of the conventional cell.", "The remaining notes are on the crystal's structure and ground state.", "The gap in r²SCAN+rVV10 is typically 20 to 30% too narrow, by our tests."], "structure": {"cell": {"a": 8.586, "b": 4.383, "c": 5.978}, "sites": [["K", "2a", 0, 0, 0], ["H", "4k", 0.25, 0.2221, 0.4234], ["S", "2e", 0.25, 0, 0.5812], ["Cl", "2f", 0.25, 0.5, 0.08]], "relaxed_in": "r²SCAN+rVV10", "starting_structure": "a calculated one, made by putting other elements into a structure from the Materials Project or the Crystallography Open Database and relaxing it with the learned potential PET-OMat"}, "values": {"electron_mass_mₑ": 0.49, "electron_masses_by_direction_mₑ": {"along c": 0.47, "along b": 0.49, "along a": 0.51}, "electron_mass_within_layers_mₑ": 0.5, "electron_density_of_states_mass_mₑ": 0.48, "effective_density_of_conduction_states_at_300_K_per_cm3": 8.4e+18, "conduction_bottom_at": "Γ", "distance_to_the_next_conduction_band_eV": 1.08, "hole_mass_mₑ": 2.5, "hole_masses_by_direction_mₑ": {"along a": 0.98, "along c": 6.9, "along b": 32}, "hole_mass_within_layers_mₑ": 1.9, "hole_density_of_states_mass_mₑ": 5.1, "effective_density_of_valence_states_at_300_K_per_cm3": 2.9e+20, "valence_top_at": "zone-boundary point k = (0, 0.5, 0)", "distance_to_the_next_valence_band_eV": 0.33}, "ground_state": {"method": "r²SCAN+rVV10", "program": "dft", "energy_above_hull_meV_per_atom": 39, "magnetic_order": "none"}, "run_times": {"this_property": ["r²SCAN+rVV10 single point with band energies (10 atoms, 54 k-points, bands at 54 k-points): 15 s on 4 vCPUs (Intel Xeon).", "r²SCAN+rVV10 single point with band energies, 4 runs (10 atoms, 54 k-points): from 9 s (bands at 252 k-points) to 13 s (bands at 320 k-points) on 16 vCPUs (Intel Xeon), summing to 41 s.", "BoltzTraP2, band interpolation and Boltzmann transport (10 atoms, 6 bands, 547 irreducible k-points): 5 s on 4 vCPUs (AMD EPYC).", "Together these used 12 vCPU-minutes."]}}